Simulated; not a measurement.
{"property": "how strain changes a hop's barrier", "host": "polar Hf0.5Zr0.5O2 with its cations ordered", "formula": "HfZrO4", "defect": "an interstitial Ag", "symbol": "Ag_i", "method": "Plane-wave PAW DFT in our DFT code, in a supercell of 144 sites with one k-point away from Γ, Gaussian smearing of 0.01 eV and no symmetry, at 0 K and without vibrations, dispersion or spin–orbit coupling. The starts are the lowest form and the highest saddle of the lowest path for long-range travel that a search with elastic bands had found in r²SCAN, without strain and with an older build. r²SCAN relaxed the atoms to 0.005 eV/Å without strain, and to 0.01 at each strain of the series. The saddle, to twice those forces, came from a minimum-mode search that tested its curvature and order once but not its ends, and was mostly followed by relaxations across that mode and our own Newton steps along it. HSE06 and PBEsol each moved the atoms again, without strain. Each method has its own lattice and elastic constants, and its cutoff's middle is 570 eV in r²SCAN, 510 eV in HSE06 and 510 eV in PBEsol. Each relaxed cell was searched for lower electronic states, with an open shell's net spin held. A strained one starts from the unstrained structure and magnetic order, so another form may come lower under strain. Dipoles come from the stress less the perfect supercell's, averaged over the defect's own symmetry. Charged formation energies have Kumagai and Oba's correction, with r²SCAN's static permittivity and its slope in the strain. Their dipoles take the band edge's own slope, in place of the program's estimated offset. A barrier is a plain difference of energies.", "known_error": "This kind missed its check against measurements. The main methods missed five measured migration volumes, all small, by 93% of their mean size on average. Only one was in a host with a gap, germanium, where r²SCAN has the right sign but over twice the size. No saddle's anisotropy was checked. A migration volume can depend on the supercell's size, mostly in oxides and Ge. In r²SCAN a larger supercell changed 13 of 77 migration volumes by over 10% and 0.5 Å³, with a median of 19% among those. Ten of them were among the 32 in oxides, and two among the five in Ge.", "definitions": "Strain and stress are positive in tension. The conventional cell's a lies along x and its b in the plane of x and y, and tensors are listed as xx, yy, zz, yz, xz and xy. The elastic dipole is minus the formation energy's slope in the strain, with the atoms' chemical potentials fixed. The relaxation volume is that energy's slope in the pressure, where 1 Å³ is 6.24 meV/GPa. It's the crystal's change of volume at a fixed number of sites. An atom's listed neighbours are only its nearest, and may leave out bonds that are over about a tenth longer. A charged defect's values depend on where its electrons go, and have the Fermi level tied to the valence band's top unless they name the conduction band. Where a strain splits either edge, dipoles and slopes take its mean. The barrier is the saddle's energy over the lowest form's, which needn't lie beside it, and leaves out the defect's formation. The migration dipole is the saddle's less the mean over the lowest form's orientations, and a positive migration volume means that pressure raises the barrier. Under biaxial strain the crystal is a film on the named plane with a free face, and under uniaxial stress a bar along the named direction with free sides, both by linear elasticity.", "notes": ["Another saddle on the path lay within 0.15 eV of this one, and could become the highest under strain.", "Another path's top lay within 0.15 eV of this saddle, and could come lower under strain.", "This charge needn't be the stable one at a given Fermi level.", "Without strain, one such path runs only along one line, or any equivalent one, and the search found none as low that spreads further.", "All the methods share a supercell and k-point that needn't have the host's symmetry. Where an unpaired electron has nearly equal orbitals to choose from, that can pick one or turn the dipole."], "host_crystal": {"space_group": "Pc", "a_b_c_Å": {"r²SCAN": [5.265, 5.051, 5.078], "HSE06": [5.256, 5.046, 5.072], "PBEsol": [5.242, 5.034, 5.056]}, "β_in_r²SCAN_degrees": 90.2, "volume_per_atom_Å3": {"r²SCAN": 11.25, "HSE06": 11.21, "PBEsol": 11.12}, "bulk_modulus_GPa": {"r²SCAN": 214, "HSE06": 215, "PBEsol": 215}, "elastic_constants_in_r²SCAN_GPa": {"C11": 374, "C12": 143, "C13": 108, "C15": -1, "C22": 404, "C23": 130, "C25": 3, "C33": 395, "C35": 2, "C44": 92, "C46": -2, "C55": 89, "C66": 130}, "band_gap_eV": {"r²SCAN": 4.47, "HSE06": 5.63, "PBEsol": 3.93}, "gap_under_pressure_meV_per_GPa": {"r²SCAN": 13.0, "HSE06": 10.9, "PBEsol": 14.0}}, "lowest_form": {"charge": 2, "net_spin_μB": 1, "structure_in_r²SCAN": {"point_group_within_0.04_Å": "1", "in_words": "One Ag lies between the sites, with 4 O at 2.00 to 2.17 Å, 1 O at 2.36 Å, 1 Zr at 2.65 Å and 3 Hf at 2.68 to 2.77 Å. The host's other largest moves are Zr by 0.34 Å and O by 0.33 Å. The largest moments, in μB, are 0.35 on Ag, 0.20 on O, 0.12 on O and 0.10 on O.", "nearest_atoms_Å": ["Ag 0.00 0.00 0.00", "O -1.25 -1.03 -1.17", "O 1.23 1.36 0.91", "O 0.77 1.24 -1.59", "O 0.20 -1.50 1.56", "O 1.55 -1.50 -0.95", "Zr -0.69 0.17 2.56", "Hf 2.65 0.23 -0.29", "Hf -0.24 -2.72 -0.32", "Hf -0.23 2.75 -0.24"]}, "Bader_charges_and_volumes_in_r²SCAN": "Ag +0.81 e and 11.6 Å³; the perfect host's Hf +2.73 e and 9.8 Å³; the perfect host's O -1.36 e and 12.0 Å³; the perfect host's Zr +2.70 e and 9.9 Å³", "elastic_dipole_eV": {"r²SCAN": [30.5, 22.1, 20.4, -0.6, -3.3, 0.0], "HSE06": [32.4, 22.2, 21.1, -0.8, -3.3, -0.2], "PBEsol": [27.6, 20.4, 19.0, -0.5, -3.2, 0.2]}, "relaxation_volume_Å3": {"r²SCAN": 18.4, "HSE06": 19.2, "PBEsol": 16.6}, "relaxation_volume_with_the_Fermi_level_at_the_conduction_band_Å3": {"r²SCAN": 22.5, "HSE06": 22.7, "PBEsol": 21.1}}, "saddle": {"charge": 2, "net_spin_μB": 1, "structure_in_r²SCAN": {"point_group_within_0.04_Å": "1", "in_words": "One Ag lies between the sites, with 2 O at 1.96 to 1.97 Å, 1 O at 2.15 Å, 1 Zr at 2.46 Å and 1 Hf at 2.53 Å. One O has 1 Ag at 1.96 Å, 1 Zr at 2.09 Å and 2 Hf at 2.16 to 2.23 Å, and lies 0.78 Å from a site of O, which in the perfect crystal has 4 neighbours at a mean 2.19 Å. The host's other largest moves are Zr by 0.64 Å, O by 0.41 Å, Hf by 0.40 Å and O by 0.37 Å. The largest moments, in μB, are 0.30 on Ag, 0.21 on O, 0.13 on O and 0.10 on O.", "nearest_atoms_Å": ["O 0.31 -0.89 -0.26", "Ag -0.31 0.89 0.26", "O -1.16 2.56 0.85", "Zr 0.89 -1.92 1.46", "O 1.67 1.69 0.50", "Hf -1.42 -1.79 -1.19", "Hf 1.49 0.55 -1.49", "O 2.70 -0.54 -0.10", "Zr -2.28 0.72 1.71"]}, "Bader_charges_and_volumes_in_r²SCAN": "Ag +0.76 e and 13.3 Å³; O -1.19 e and 9.9 Å³", "elastic_dipole_eV": {"r²SCAN": [39.1, 24.7, 23.9, 4.2, -13.2, -0.4], "HSE06": [40.3, 25.3, 26.2, 4.0, -14.4, -0.8], "PBEsol": [36.1, 22.2, 21.0, 4.1, -11.7, -0.4]}, "relaxation_volume_Å3": {"r²SCAN": 22.3, "HSE06": 23.5, "PBEsol": 19.7}, "relaxation_volume_with_the_Fermi_level_at_the_conduction_band_Å3": {"r²SCAN": 26.4, "HSE06": 27.0, "PBEsol": 24.2}}, "hop": {"largest_moves_between_its_ends": "Ag by (1.8, 0.0, 2.6) Å", "barrier_eV": {"r²SCAN": 1.66, "HSE06": 1.72, "PBEsol": 1.59}, "migration_dipole_eV": {"r²SCAN": [8.7, 2.6, 3.5, 4.2, -9.9, -0.4], "HSE06": [7.9, 3.1, 5.1, 4.0, -11.1, -0.8], "PBEsol": [8.5, 1.7, 2.0, 4.1, -8.6, -0.4]}, "migration_volume_Å3": {"r²SCAN": 3.9, "HSE06": 4.3, "PBEsol": 3.1}, "slopes_of_the_barrier": {"meV_per_%_of_biaxial_strain": {"(0 0 1)": {"r²SCAN": -92, "HSE06": -82, "PBEsol": -89}}, "meV_per_%_of_strain_under_uniaxial_stress": {"[1 0 0]": {"r²SCAN": -70, "HSE06": -61, "PBEsol": -73}}}, "classical_rates_with_an_assumed_prefactor_of_1e13_per_s": {"at_400_°C": {"log10_of_hops_per_s": {"r²SCAN": 0.5, "HSE06": 0.1, "PBEsol": 1.1}, "factor_at_1_GPa_of_pressure": {"r²SCAN": 0.66, "HSE06": 0.63, "PBEsol": 0.72}, "range_of_the_methods_in_decades": 1.0}}}, "agreement_of_the_methods": "Each of the defect's volumes and slopes has 3 methods. Of the 7 that aren't close to zero, they agree on every sign, and their range is a median 13% of the largest size. A repeat with r²SCAN in VASP gave no value of the migration volume. Its relaxation didn't finish.", "series_in_r²SCAN": {"hydrostatic_pressure": {"volume_change_%": [-1.5, 0.0, 1.5], "pressure_GPa": [3.35, 0.0, -3.07], "lowest_form": {"mean_distance_from_Ag_to_its_4_nearest_O_Å": [2.089, 2.095, 2.103]}, "saddle": {"mean_distance_from_Ag_to_its_3_nearest_O_Å": [2.017, 2.025, 2.035]}, "barrier_eV": [1.743, 1.664, 1.589]}, "biaxial_strain_on_(0 0 1)": {"strain_%": [-2.0, -1.0, 0.0, 1.0, 2.0], "stress_GPa": [-10.07, -4.84, 0.0, 4.34, 8.03], "volume_change_per_unit_strain": 1.4, "lowest_form": {"mean_distance_from_Ag_to_its_4_nearest_O_Å": [2.096, 2.095, 2.095, 2.099, 2.107]}, "saddle": {"mean_distance_from_Ag_to_its_3_nearest_O_Å": [2.007, 2.014, 2.025, 2.039, 2.057]}, "barrier_eV": [1.858, 1.761, 1.664, 1.588, 1.55]}, "uniaxial_stress_along_[1 0 0]": {"strain_%": [-1.0, 0.0, 1.0], "stress_GPa": [-3.23, 0.0, 3.01], "volume_change_per_unit_strain": 0.53, "lowest_form": {"mean_distance_from_Ag_to_its_4_nearest_O_Å": [2.098, 2.095, 2.093]}, "saddle": {"mean_distance_from_Ag_to_its_3_nearest_O_Å": [2.019, 2.025, 2.033]}, "barrier_eV": [1.736, 1.664, 1.599]}}, "run_times": ["r²SCAN relaxation and search for lower states of the perfect supercell, in our DFT code (144 atoms): 185 s on 8 vCPUs (AMD EPYC).", "r²SCAN relaxation and search for lower states, in our DFT code (145 atoms): 278 s on 8 vCPUs (AMD EPYC).", "r²SCAN relaxations and searches for lower states under strain of the perfect supercell, in our DFT code, 3 runs (144 atoms): 378 to 863 s each on 8 vCPUs (AMD EPYC).", "r²SCAN relaxations and searches for lower states under strain, in our DFT code (145 atoms): 1,777 s on 8 vCPUs (AMD EPYC).", "r²SCAN saddle search and search for lower states, in our DFT code (145 atoms): 6,267 s on 8 vCPUs (Intel Xeon).", "r²SCAN saddle searches and searches for lower states under strain, in our DFT code (145 atoms): 16,517 s on 8 vCPUs (Intel Xeon).", "HSE06 relaxation and search for lower states of the perfect supercell, in our DFT code (144 atoms): 38 s on one H100.", "HSE06 relaxation and search for lower states, in our DFT code (145 atoms): 1,374 s on 16 vCPUs (AMD EPYC).", "HSE06 saddle search and search for lower states, in our DFT code (145 atoms): 1,466 s on 16 vCPUs (AMD EPYC).", "PBEsol relaxation and search for lower states of the perfect supercell, in our DFT code (144 atoms): 92 s on 8 vCPUs (AMD EPYC).", "PBEsol relaxation and search for lower states, in our DFT code (145 atoms): 277 s on 8 vCPUs (Intel Xeon).", "PBEsol saddle search and search for lower states, in our DFT code (145 atoms): 427 s on 8 vCPUs (Intel Xeon)."]}